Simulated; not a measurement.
{"formula": "Cd4ZnS5", "space_group": "R3m", "property": "point defect", "of": {"defect": "S vacancy", "site": ["S", "3a", 0, 0, 0.4524]}, "method": {"name": "DD-RSH-CAM supercell at one k-point, with the atoms held where r²SCAN left them after a search in PBEsol, and corrected for its size", "program": "VASP 6.6.1, with our DFT code for the band gap and the permittivities, and pydefect 0.10.1 for the correction", "known_error": "Seven anion vacancies' levels were 0.2 eV from measured ones on average."}, "notes": ["VASP then ran DD-RSH-CAM on four of the defect's structures and on the perfect cell, with the atoms held. Those are the states that were stable in r²SCAN or might become so, and the hybrid hasn't tested any other charge. The valence-band top is the perfect cell's highest level, moved by r²SCAN's step from its k-point to the true top, and the gap of 2.8 eV is DD-RSH-CAM's by our DFT code. DD-RSH-CAM's share of exact exchange falls from 100% at short range to 18% at long range, which is the inverse of the crystal's electronic permittivity, and is half way between at 0.4 Å.", "The remaining notes are on the crystal's structure and ground state.", "The gap in r²SCAN is typically 20 to 30% too narrow, by our tests."], "caution": "Some of these results are doubtful; see the notes after them.", "values": {"host_band_gap_eV": 2.77, "stable_charges": [2, 0], "further_charges_may_be_stable": true, "transition_levels": [{"charges": "+2/0", "above_valence_band_eV": 2.13, "below_conduction_band_eV": 0.64}]}, "structure": {"cell": {"a": 4.078, "c": 50.371}, "sites": [["Cd", "3a", 0, 0, 0], ["Cd", "3a", 0, 0, 0.1963], ["Cd", "3a", 0, 0, 0.4019], ["Cd", "3a", 0, 0, 0.5981], ["Zn", "3a", 0, 0, 0.7988], ["S", "3a", 0, 0, 0.0503], ["S", "3a", 0, 0, 0.2465], ["S", "3a", 0, 0, 0.4524], ["S", "3a", 0, 0, 0.6484], ["S", "3a", 0, 0, 0.8449]], "relaxed_in": "r²SCAN", "starting_structure": "a calculated one from the Alexandria database"}, "ground_state": {"method": "r²SCAN", "program": "our DFT code", "energy_above_hull_meV_per_atom": 24, "magnetic_order": "none"}, "notes_on_the_results": {"notes": ["Charges from +2 to 0 were calculated, in a supercell of 70 atoms whose images lie 10.8 Å apart. There, at one mean-value k-point, away from Γ, VASP relaxed nine defect structures with PBEsol, and then, with r²SCAN, the best at each charge that the defect held. A relaxation stops, often at its first step in the second functional, once it is predicted to gain under 4 meV more in the first or 8 meV in the second, and that gain is counted. One that runs out of steps may have up to 50 meV left. The size correction (after Kumagai and Oba) uses a static permittivity of 8.9 to 9.4 by axis. Of three sites it is on the one that is lowest at a charge of +2, by 0.32 and 0.36 eV in PBEsol. Its other charges were started only there, and on another site its levels may differ. Of the five sites that S has, only three were calculated.", "As the Fermi level rises through the gap, the defect's charge seems to go from +2 to 0. (+2/0) lies 2.13 eV above the valence-band top and 0.64 eV below the conduction-band bottom. It takes more than one electron at once (negative U), and there the charge +1 lies 0.29 eV higher. No negative state was found to be stable in the gap.", "Counting from the valence-band top, the study from r²SCAN's energies, in HSE06's gap of 2.2 eV, has (+2/0) at 1.56 eV. That puts (+2/0) 0.64 eV below HSE06's conduction-band bottom.", "At a charge of +2, its 3 nearest Zn (at first 2.44 Å away) move about 0.8 Å outwards, and its nearest Cd (at first 2.54 Å away) moves about 0.7 Å outwards. At a charge of 0, its 3 nearest Zn (at first 2.44 Å away) move by up to 0.7 Å outwards and 0.3 Å inwards, and its nearest Cd (at first 2.54 Å away) moves about 0.75 Å inwards.", "No run was made at a negative charge, since the search stops where PBEsol shows no level of the defect's own for more electrons, so such a state isn't ruled out.", "The study in r²SCAN has these doubts, which the hybrid hasn't tested. A separate search, for the crystal's doping limits or its neutral vacancies, which our DFT code relaxed from a learned potential's guesses, found this defect lower, with a formation energy at the valence-band top of 1.16 eV at a charge of 0 and 3.52 eV at −1, though perhaps on another site. So a stable charge or a level may be missing or wrong here."]}, "run_times": {"this_property": ["Our DFT code, r²SCAN DFPT permittivity and Born charges with their ground state (10 atoms, 100 k-points, further k-points of its own for the field's response): 34 s on 16 vCPUs (AMD EPYC).", "Our DFT code, RPA@r²SCAN dielectric matrix at one q-point with its ground state (10 atoms, 4 k-points, 1,009 empty bands, 150 eV screening cutoff): 35 s on 16 vCPUs (Intel Xeon).", "Our DFT code, DD-RSH-CAM single point (10 atoms, 49 k-points): 52 s on 16 vCPUs (AMD EPYC).", "Our DFT code, r²SCAN single point (10 atoms, 49 k-points): 5 s on 4 vCPUs (AMD EPYC 9R45).", "Our DFT code, HSE06 single point (10 atoms, 49 k-points): 45 s on 16 vCPUs (AMD EPYC).", "Our DFT code, r²SCAN single point with band energies (10 atoms, 100 k-points, bands at 4 k-points): 14 s on 4 vCPUs (Intel Xeon 6975P-C).", "Our DFT code, r²SCAN DFPT Γ-point phonons, permittivity and Born charges with their ground state (10 atoms, 100 k-points, further k-points of its own for the field's response): 55 s on 16 vCPUs (AMD EPYC).", "pydefect, finite-size charge corrections, 14 runs: 2 to 6 s each on 4 vCPUs, summing to 40 s.", "Its runs, timed or not, include those on the perfect crystal, and the semilocal search for the defect's structures."]}}